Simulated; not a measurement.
{"formula": "K2LiVO4", "space_group": "C2/m", "property": "lattice thermal conductivity", "of": {"temperature_K": 300}, "method": {"name": "the phonons' Boltzmann equation with three-phonon, four-phonon and isotope scattering, and wave-like tunnelling between branches, on forces from r²SCAN", "program": "The DFT code, and phono3py 4.13, with our own scripts for the force constants, the four-phonon rates and the isotopes' scattering", "known_error": "In our test of r²SCAN near 300 K on 7 crystals with such strongly damped phonons, it was typically a factor of 1.4 from the measured value, and mostly too low. Our first tests had four-phonon rates from the quartic constants alone. With this record's method, on r²SCAN's or r²SCAN+rVV10's forces from the DFT code, 68 crystals' conductivities near 300 K lay a median of 12% above their measured values, and missed them by a factor of 1.3 on average. Most of those have no molecular ion."}, "notes": ["The conductivity is a mean over directions, for the perfect lattice as it is at 0 K, whether or not that survives to this temperature.", "The force constants were fitted to the forces in 86 randomly displaced supercells, with Born charges found by perturbation theory with r²SCAN.", "The strongest bonds set the cubic forces' share, which says little of a loosely held atom.", "The carriers' medians are weighted by the heat that each mode carries, and that of the free path needn't be the product of the other two. These medians follow whichever modes still carry the heat, so more scattering can raise them.", "Branches are counted from the lowest at each wavevector.", "The phonons' mesh has 490 wavevectors, and a listed mode's share of the heat is that of all its equivalent wavevectors together. The modes nearest Γ also stand for the longer waves that the mesh misses, so their shares, and those of the lowest frequencies, depend on the mesh. The four-phonon rates are sampled at random, so the lifetime and share of a mode that is scattered mostly that way can be far off.", "Tunnelling between branches is in the conductivity, and is left out of the shares of the heat and of the medians.", "An element's sites are numbered in the order in which the structure lists them.", "Wavevectors q are in the reciprocal axes of the conventional cell.", "The remaining notes are on the crystal's structure and ground state.", "In a chromate or an alkali metal's vanadate, the gap in r²SCAN can be too wide, as four were by 15 to 23% in our tests."], "caution": "Some of these results are doubtful; see the notes after them.", "structure": {"cell": {"a": 8.368, "b": 7.68, "c": 7.479, "beta": 90.34}, "sites": [["K", "4g", 0, 0.2154, 0], ["K", "4i", 0.299, 0, 0.3245], ["Li", "4h", 0, 0.1765, 0.5], ["V", "4i", 0.2875, 0, 0.7444], ["O", "4i", 0.0975, 0, 0.6567], ["O", "4i", 0.279, 0, 0.9728], ["O", "8j", 0.1123, 0.3193, 0.3282]], "relaxed_in": "r²SCAN", "starting_structure": "a measured one from the Crystallography Open Database"}, "values": {"conductivity_W_per_m_K": 1.3, "conductivity_by_axis_W_per_m_K": {"a": 1.5, "b": 1.2, "c": 1.2}, "isotopically_pure_conductivity_W_per_m_K": 1.3, "conductivity_in_100_nm_grains_W_per_m_K": 1.2, "conductivity_by_axis_within_one_100_nm_grain_W_per_m_K": {"a": 1.4, "b": 1.1, "c": 1.1}, "frequency_below_which_heat_is_carried_in_100_nm_grains_cm-1": {"50%": 62, "90%": 204}, "percent_of_heat_by_the_lowest_three_branches_in_100_nm_grains": 59, "lattice_thermal_diffusivity_mm2_per_s": 0.59, "isochoric_heat_capacity_MJ_per_m3_K": 2.16, "heat_carriers": {"median_free_path_nm": 4.7, "median_speed_km_per_s": 2.4, "median_lifetime_ps": 1.8, "percent_of_heat_capacity_that_carries_half_the_heat": 1.5}, "frequency_below_which_heat_is_carried_cm-1": {"50%": 57, "90%": 191}, "percent_of_heat_by_frequency_cm-1": {"0 to 50": 44, "50 to 100": 29, "100 to 150": 11, "150 to 200": 7, "200 to 250": 0, "250 to 300": 0, "300 to 350": 2, "350 to 400": 3, "over 400": 4}, "percent_of_heat_by_branch": {"1": 26, "2": 23, "3": 14, "4": 6, "5": 2, "6": 2, "7 to 48": 27}, "modes_that_carry_the_most_heat": [{"branch": 2, "at": "q = (1/5, 0, 0)", "equivalent_wavevectors": 2, "frequency_cm-1": 26, "speed_km_per_s": 3.5, "lifetime_ps": 14, "percent_of_heat": 2.9}, {"branch": 2, "at": "q = (0, 0, 1/7)", "equivalent_wavevectors": 2, "frequency_cm-1": 20, "speed_km_per_s": 3.2, "lifetime_ps": 21, "percent_of_heat": 2.8}, {"branch": 3, "at": "q = (0, 0, 1/7)", "equivalent_wavevectors": 2, "frequency_cm-1": 35, "speed_km_per_s": 5.1, "lifetime_ps": 5.4, "percent_of_heat": 1.8}, {"branch": 3, "at": "q = (0, 1/7, 1/7)", "equivalent_wavevectors": 4, "frequency_cm-1": 42, "speed_km_per_s": 4.8, "lifetime_ps": 3.3, "percent_of_heat": 1.7}, {"branch": 1, "at": "q = (1/5, 1/7, 0)", "equivalent_wavevectors": 4, "frequency_cm-1": 20, "speed_km_per_s": 2.4, "lifetime_ps": 11, "percent_of_heat": 1.6}, {"branch": 3, "at": "q = (1/5, 0, 0)", "equivalent_wavevectors": 2, "frequency_cm-1": 34, "speed_km_per_s": 4.3, "lifetime_ps": 4.7, "percent_of_heat": 1.5}, {"branch": 3, "at": "q = (0, 1/7, 0)", "equivalent_wavevectors": 2, "frequency_cm-1": 32, "speed_km_per_s": 5.0, "lifetime_ps": 5.0, "percent_of_heat": 1.5}, {"branch": 2, "at": "q = (1/5, 1/7, 0)", "equivalent_wavevectors": 4, "frequency_cm-1": 29, "speed_km_per_s": 3.1, "lifetime_ps": 6.0, "percent_of_heat": 1.5}], "heat_capacity_weighted_anharmonic_linewidth_percent_of_frequency": 4.6, "that_linewidth_without_four_phonon_scattering_percent": 2.8, "cubic_forces_at_classical_thermal_displacements_percent_of_harmonic": 18, "four_phonon_percent_of_heat_carrying_phonons_scattering": 25, "tunnelling_percent_of_conductivity": 29}, "ground_state": {"method": "r²SCAN", "program": "dft", "energy_above_hull_meV_per_atom": 0, "magnetic_order": "none"}, "notes_on_the_results": {"notes": ["The isotopes' scattering is by Tamura's formula, with each atom's density of modes from our own sum over 20,833 wavevectors, in place of phono3py's widths.", "The four-phonon rates are our own sum of the golden rule. Beside the quartic constants, their amplitude has the cubic ones in second order, which cancel much of the quartic term where stiff bonds swing. Here four-phonon scattering still gives much of the mean linewidth. Small errors in the fitted constants can spoil that cancellation, so the linewidth may be too high, and the conductivity too low.", "Resonances, which the three-phonon rates already count, are subtracted from the four-phonon ones, and a rate that then falls below zero is set to zero.", "The conductivity would be 32% higher without four-phonon scattering, and 1% lower in the relaxation-time approximation.", "Our own correction for the longest sound waves, which phono3py's mesh samples poorly, gives 9% of the conductivity.", "The grains' walls are taken to scatter every phonon. The conductivity in grains includes 0.37 W/(m K) of tunnelling, which was calculated again with the walls' scattering added to the modes' widths. The values by axis within one grain include tunnelling.", "Tunnelling isn't calculated again for the mean values without four-phonon scattering and with one isotope of each element, but is held at 0.37 W/(m K).", "By the fitted force constants, the lowest optical mode at Γ is 50 cm⁻¹, with 58% of its kinetic energy on K (51% on K2) and 35% on O (22% on O3 and 11% on O1); and the lowest mode of the waves that double the cell, at q = (1/2, 1/2, 0), is 35 cm⁻¹, with 39% of its kinetic energy on O (23% on O3 and 15% on O1), 36% on K (24% on K2 and 12% on K1) and 23% on V. Under 40 cm⁻¹ the fit can be off by tens of cm⁻¹, and can hide a weak instability. A mode can be low because its atoms are heavy, so these shares needn't show which atom is held most loosely.", "At 300 K its phonons are strongly damped. Heat then also shifts their frequencies, which is left out, and can change the value by a third or more.", "A separate calculation of its harmonic spectrum, by frozen waves, found no imaginary mode at its own wavevectors."]}, "run_times": {"this_property": ["Drawing of randomly displaced supercells: 2 s on 4 vCPUs (AMD EPYC).", "r²SCAN single point, 72 runs: from 7 s (48 atoms, 2×2×2 k-mesh) to 19 s (80 atoms, 9 k-points) on 16 vCPUs, summing to 13 min.", "r²SCAN single point, 18 runs: from 14 s (48 atoms, 6 k-points) to 25 s (64 atoms, 4 k-points) on 4 vCPUs (AMD EPYC), summing to 5.6 min.", "r²SCAN DFPT permittivity and Born charges with their ground state (16 atoms, 36 k-points, further k-points of its own for the field's response): 10 s on 16 vCPUs (AMD EPYC).", "phono3py and our own script, phonon Boltzmann transport with three-phonon scattering and randomly sampled four-phonon processes, after a fit of force constants to given forces (16 atoms, 490 three-phonon q-points): 9.9 min on 16 vCPUs (AMD EPYC).", "Together these used 6.5 vCPU-hours."]}}